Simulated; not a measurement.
{"formula": "Cs3NdCr3O12", "space_group": "C2/c", "property": "relaxed structure and formation energy", "method": {"name": "r²SCAN", "program": "our DFT code", "known_error": "On compounds of trivalent lanthanides with 4f in the core in our tests, it missed measured volumes by 1.5% and five formation enthalpies by 0.1 eV per atom on average. Its competing phases and elements may have used any of our builds. Put on one zero, their energies agreed within 0.13 meV per atom in nine of ten, but about one magnetic run in fifty ended in another state."}, "notes": ["The hull is built from a list of measured and predicted phases of these elements, in the same method. Most of those were relaxed by a learned potential and then loosely by DFT, which in a few left the potential's cell as it was.", "A label such as Cs1 counts that element's sites, in the structure's order.", "Our list of phases has no other structure of this formula, so none was compared.", "Nd is calculated as trivalent, with its 4f electrons held in the core, so their moment and levels are left out. Its PAW file is pslibrary's, regenerated with an added f projector that was set by agreement with VASP.", "Holding 4f in the core leaves false steps in formation energy from one lanthanide to the next. In our tests against measurement, and relative to La₂O₃, the sesquioxides in plain r²SCAN are bound too weakly by 0.4 eV for each Pr, 0.25 for Nd and 0.1 for Sm, and too strongly by up to 0.1 for Tb to Er and 0.2 for Tm. Gd's and Lu's, with 4f in the valence, are 0.15 and 0.2 too weak on that scale. The steps are smaller in alloys. The energy above the hull mostly cancels these steps. A frozen 4f shell overstates the lanthanides' contraction. In our r²SCAN tests against measured cells, insulators' volumes were typically 2% too large with Pr or Nd and 1 to 2% too small with Dy to Tm, against 0.5% too large with Y, La or Lu.", "The gap in r²SCAN is usually too narrow, but the 4f levels that are left out, above all Pr's and Tb's, can really lie inside a wide gap, and make the real one narrower still."], "structure": {"cell": {"a": 28.011, "b": 10.401, "c": 10.458, "beta": 107.3}, "sites": [["Cs", "4c", 0.25, 0.25, 0], ["Cs", "4e", 0, 0.587, 0.25], ["Cs", "8f", 0.0546, 0.0786, 0.1478], ["Cs", "8f", 0.1539, 0.4521, 0.2319], ["Nd", "8f", 0.1714, 0.1319, 0.5741], ["Cr", "8f", 0.078, 0.303, 0.4395], ["Cr", "8f", 0.1179, 0.18, 0.8871], ["Cr", "8f", 0.229, 0.103, 0.3539], ["O", "8f", 0.0418, 0.3735, 0.5114], ["O", "8f", 0.0589, 0.1518, 0.8589], ["O", "8f", 0.0623, 0.3391, 0.2813], ["O", "8f", 0.0789, 0.1434, 0.457], ["O", "8f", 0.1302, 0.3298, 0.9257], ["O", "8f", 0.1347, 0.1443, 0.7517], ["O", "8f", 0.1376, 0.3438, 0.5118], ["O", "8f", 0.1506, 0.0882, 0.0145], ["O", "8f", 0.1719, 0.1548, 0.3342], ["O", "8f", 0.2296, 0.0279, 0.7677], ["O", "8f", 0.2366, 0.287, 0.6892], ["O", "8f", 0.2497, 0.0692, 0.5138]], "relaxed_in": "r²SCAN", "before_relaxation": {"source": "a measured one from the Crystallography Open Database", "space_group": "C2/c", "cell": {"a": 27.798, "b": 10.363, "c": 10.453, "beta": 107.27}, "sites": [["Cs", "4c", 0.25, 0.25, 0], ["Cs", "4e", 0, 0.5906, 0.25], ["Cs", "8f", 0.0531, 0.0818, 0.1458], ["Cs", "8f", 0.1546, 0.4511, 0.2328], ["Nd", "8f", 0.1702, 0.1318, 0.5736], ["Cr", "8f", 0.0765, 0.3047, 0.4397], ["Cr", "8f", 0.1167, 0.1796, 0.8864], ["Cr", "8f", 0.2287, 0.1038, 0.3528], ["O", "8f", 0.0396, 0.376, 0.509], ["O", "8f", 0.0571, 0.148, 0.8554], ["O", "8f", 0.0615, 0.3408, 0.2814], ["O", "8f", 0.0774, 0.144, 0.4554], ["O", "8f", 0.1284, 0.3304, 0.925], ["O", "8f", 0.1344, 0.143, 0.7519], ["O", "8f", 0.1369, 0.3452, 0.5153], ["O", "8f", 0.1493, 0.0874, 0.0139], ["O", "8f", 0.1713, 0.1584, 0.3346], ["O", "8f", 0.229, 0.0273, 0.7647], ["O", "8f", 0.2363, 0.285, 0.6899], ["O", "8f", 0.2494, 0.0683, 0.5133]]}}, "values": {"formation_energy_eV_per_atom": -2.328, "energy_above_hull_meV_per_atom": 0, "band_gap_eV": 2.84, "gap_is_direct": true, "least_direct_gap_eV": 2.84, "density_g_per_cm3": 4.07, "volume_Å3_per_atom": 19.14, "magnetic_order_without_4f_moments": "none", "dimensions_of_bonding": 3, "is_polar": false, "nearest_neighbours_Å": {"Cr–O": 1.61, "Nd–O": 2.38, "Cs–O": 3.0}, "neighbours": {"Cs1 and Cs2": "10 O at 3.08 to 3.67 Å [more O from 3.66 Å]", "Cs3": "10 O at 3.03 to 3.97 Å and 3 Cr (2 at 3.74 and 1 at 3.82 Å) [1 more O at 4.10 Å]", "Cs4": "11 O at 3.00 to 3.84 Å [1 more O at 4.24 Å]", "Nd": "8 O at 2.38 to 2.54 Å", "Cr1, Cr2 and Cr3": "4 O at 1.61 to 1.67 Å [CrO₄ tetrahedron, angles 103 to 113°]", "O1": "1 Cr at 1.61 Å and 3 Cs (1 at 3.08, 1 at 3.45 and 1 at 3.76 Å)", "O2": "1 Cr at 1.62 Å and 4 Cs (3 at 3.15 to 3.24 and 1 at 3.97 Å)", "O3": "1 Cr at 1.63 Å and 3 Cs (1 at 3.00, 1 at 3.03 and 1 at 3.08 Å)", "O4": "1 Cr at 1.67 Å, 1 Nd at 2.52 Å and 3 Cs (1 at 3.17, 1 at 3.25 and 1 at 3.63 Å)", "O5": "1 Cr at 1.62 Å and 4 Cs (1 at 3.24, 2 at 3.32 and 1 at 3.67 Å)", "O6": "1 Cr at 1.66 Å, 1 Nd at 2.38 Å and 1 Cs at 3.18 Å", "O7, O8, O9, O10 and O12": "1 Cr at 1.64 to 1.67 Å, 1 Nd at 2.40 to 2.54 Å and 2 Cs at 3.06 to 3.38 Å", "O11": "1 Cr at 1.64 Å, 1 Nd at 2.47 Å and 2 Cs at 3.18 and 3.68 Å"}, "shortest_distances_of_other_pairs_Å": {"Nd–Cr": 3.13, "Cs–Cr": 3.61, "Cs–Cs": 3.99}, "lowest_mixture_of_other_formulas": [{"formula": "CsNdCr2O8", "space_group": "P2/c", "share_of_atoms": 0.632, "formation_energy_eV_per_atom": -2.418, "structure_is_from": "OQMD"}, {"formula": "Cs2CrO4", "space_group": "Pnma", "share_of_atoms": 0.368, "formation_energy_eV_per_atom": -2.168, "structure_is_from": "the Materials Project"}], "energy_above_that_mixture_meV_per_atom": -2}, "measured": ["Measured at an unlisted temperature: a = 27.798 Å, b = 10.363 Å, c = 10.453 Å and β = 107.27° (Kristallografiya 35, 1275, 1990; COD 1534403). The relaxed volume is 1.2% larger. In the measured cell, the relaxed fractional coordinates put every atom within 0.07 Å of its measured place.", "Measured: volume 18.92 Å³/atom (diffraction)."], "notes_on_the_results": {"notes": ["DFT reaches this structure both by itself and after a learned potential has taken the relaxation's first steps. No distortion of lower symmetry was looked for, except any that an order of spins or orbitals brings, so the crystal may be unstable against one.", "Through its 8 O, Nd shares edges with 2 Cr, and corners with 4 Cr. Through its 4 O, Cr1 shares an edge with 1 Nd. Through its 4 O, Cr2 shares corners with 2 Nd. Through its 4 O, Cr3 shares an edge with 1 Nd, and corners with 2 Nd. That count leaves out Cs.", "The formation energy is relative to bcc Cs, double hcp Nd, antiferromagnetic bcc Cr and O₂ molecules.", "The relaxed crystal is itself among the listed phases, one from the Materials Project, and the Materials Project or the COD lists a sample in its space group.", "No moments survive from a start with parallel spins.", "The band gap is direct, at the zone-boundary point k = (0.5, 0.5, 0). Here k is in the reciprocal axes of the conventional cell."]}, "run_times": {"relaxation_and_ground_state": ["The learned potential PET-OMat, first guess at the structure, which DFT may not use (76 atoms): 24 s on 4 vCPUs (AMD EPYC).", "Our DFT code, r²SCAN single point, 3 runs (76 atoms): from 20 s (9 k-points, spin-polarised) to 25 s (32 k-points) on 16 vCPUs (AMD EPYC), summing to 65 s.", "Our DFT code, r²SCAN relaxation, 3 runs (76 atoms): from 23 s (9 k-points, 7 steps) to 58 s (6 k-points, 6 steps) on 16 vCPUs, summing to 1.8 min.", "Our DFT code, r²SCAN single point with band energies, 2 runs (76 atoms, 9 k-points): 55 s (bands at 56 k-points) and 56 s (bands at 35 k-points) on 16 vCPUs.", "Together these used 77 vCPU-minutes."]}}